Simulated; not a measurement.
{"series": "Crystals in P6_3/mcm with 6 Ge and 4+6 X in the primitive cell: Hall coefficients", "what_changes": "the element X, and at times its site or the structure's type", "about": "These values are gathered from the members' own records, and the series may have further members that aren't given here. A pair of members is compared in the methods that have both. The methods disagree on it if two put it in opposite orders, each by more than any stated margin, and it's otherwise too close to tell if one is within that margin. Signs are counted likewise. A percentage is null where the mean size is within the margin. Agreement between methods doesn't show that they're right.", "quantities": [{"quantity": "the mean weak-field Hall coefficient at 295 K, for equal mean free paths, in 1e-10 m³/C", "methods_and_checks": ["Plane-wave PAW DFT, on perfect crystals at zero pressure, some of which may really be disordered, or stable only at another pressure or temperature. The main method is r²SCAN. Every method takes the main one's 0 K lattice. The transport is semiclassical, and the scattering isn't calculated: all states are assumed to have equal paths. The mean is a third of the Hall tensor's trace, and is negative for electrons. Our Hall coefficients missed their lab check, which was fixed beforehand for equal paths. In 15 nonmagnetic compounds at room temperature, two of them silicides and none an aluminide, the main method's differed from the measured ones by a median 59%, with one sign wrong, and 5 of 14 elements' signs were wrong too. For equal times the compounds' differed by 57%, with no sign wrong. With the phonons' own scattering they differed by 39%, with no sign wrong, in the 14 that gave a value. Most of the measurements are of films or were read off figures, and three doubtful ones were left out. Other studies of three of our worst misses, which we looked for only afterwards, differ from those used by up to tenfold and lie nearer to ours, so these figures may overstate our errors up to twofold."], "members": [{"member": "Sc5Ge3 (P6_3/mcm)", "note": "In HSE06 the program warned of a possible lower state, with a gap or unpaired spins, though true metals can get that warning too. None was searched for.", "r²SCAN": -6.28, "PBEsol": -7.0, "LAK": -6.44, "HSE06": -5.37, "r²SCAN with spin–orbit coupling": -6.42}, {"member": "Ti5Ge3 (P6_3/mcm)", "note": "In HSE06 the program warned of a possible lower state, with a gap or unpaired spins, though true metals can get that warning too. None was searched for. For a field along at least one axis, the Hall coefficient's sign depends on the scattering. In r²SCAN its bands' parts of the mean Hall coefficient for equal paths nearly cancel, so unequal scattering could change even its sign. In PBEsol and LAK the Hall tensor's terms change sharply with energy, which our row of energies may not resolve, so at 295 K it may be 10% off or more.", "r²SCAN": 1.14, "PBEsol": 0.57, "LAK": 0.748, "HSE06": 5.37, "r²SCAN with spin–orbit coupling": 1.04}, {"member": "Y5Ge3 (P6_3/mcm)", "note": "In HSE06 the program warned of a possible lower state, with a gap or unpaired spins, though true metals can get that warning too. None was searched for.", "r²SCAN": -16.2, "PBEsol": -16.8, "LAK": -14.4, "HSE06": -15.0, "r²SCAN with spin–orbit coupling": -16.0}, {"member": "Zr5Ge3 (P6_3/mcm)", "note": "In HSE06 the program warned of a possible lower state, with a gap or unpaired spins, though true metals can get that warning too. None was searched for.", "r²SCAN": 2.12, "PBEsol": 1.28, "LAK": 2.09, "HSE06": 4.79, "r²SCAN with spin–orbit coupling": 2.42}, {"member": "Nb5Ge3 (P6_3/mcm)", "note": "In HSE06 the program warned of a possible lower state, with a gap or unpaired spins, though true metals can get that warning too. None was searched for. The mean Hall coefficient's sign depends on the scattering: r²SCAN's for equal paths is the opposite of that for equal times, and so may be wrong.", "r²SCAN": 3.41, "PBEsol": 4.83, "LAK": 1.06, "HSE06": -0.153, "r²SCAN with spin–orbit coupling": 3.16}, {"member": "Lu5Ge3 (P6_3/mcm)", "note": "In HSE06 the program warned of a possible lower state, with a gap or unpaired spins, though true metals can get that warning too. None was searched for.", "r²SCAN": -11.4, "PBEsol": -12.6, "LAK": -10.7, "HSE06": -11.7, "r²SCAN with spin–orbit coupling": -12.1}, {"member": "Hf5Ge3 (P6_3/mcm)", "note": "In HSE06 the program warned of a possible lower state, with a gap or unpaired spins, though true metals can get that warning too. None was searched for. In r²SCAN its bands' parts of the mean Hall coefficient for equal paths nearly cancel, so unequal scattering could change even its sign. In PBEsol and LAK the Hall tensor's terms change sharply with energy, which our row of energies may not resolve, so at 295 K it may be 10% off or more.", "r²SCAN": 0.711, "PBEsol": -0.07, "LAK": -0.614, "HSE06": 3.21, "r²SCAN with spin–orbit coupling": 1.79}], "agreement": {"margin": 0.05, "all methods": {"on_each_member's_sign": {"agree": 5, "disagree": 2}, "on_each_pair's_order": {"agree": 16, "disagree": 5}}, "PBEsol against r²SCAN": {"on_each_member's_sign": {"agree": 6, "disagree": 1}, "on_each_pair's_order": {"agree": 21, "disagree": 0}, "mean_difference": -0.47, "mean_absolute_difference_as_percent_of_the_mean_size": 14.9, "mean_absolute_difference_in_changes_between_members_as_percent_of_their_mean_size": 9.2}, "LAK against r²SCAN": {"on_each_member's_sign": {"agree": 6, "disagree": 1}, "on_each_pair's_order": {"agree": 20, "disagree": 1}, "mean_difference": -0.251, "mean_absolute_difference_as_percent_of_the_mean_size": 16.4, "mean_absolute_difference_in_changes_between_members_as_percent_of_their_mean_size": 18.1}, "HSE06 against r²SCAN": {"on_each_member's_sign": {"agree": 6, "disagree": 1}, "on_each_pair's_order": {"agree": 17, "disagree": 4}, "mean_difference": 1.09, "mean_absolute_difference_as_percent_of_the_mean_size": 37.3, "mean_absolute_difference_in_changes_between_members_as_percent_of_their_mean_size": 33.1}, "r²SCAN with spin–orbit coupling against r²SCAN": {"on_each_member's_sign": {"agree": 7, "disagree": 0}, "on_each_pair's_order": {"agree": 20, "disagree": 1}, "mean_difference": 0.0556, "mean_absolute_difference_as_percent_of_the_mean_size": 6.7, "mean_absolute_difference_in_changes_between_members_as_percent_of_their_mean_size": 7.3}}}, {"quantity": "the mean weak-field Hall coefficient at 295 K, for equal relaxation times, in 1e-10 m³/C", "methods_and_checks": ["Plane-wave PAW DFT, on perfect crystals at zero pressure, some of which may really be disordered, or stable only at another pressure or temperature. The main method is r²SCAN. Every method takes the main one's 0 K lattice. The transport is semiclassical, and the scattering isn't calculated: all states are assumed to have equal times. The mean is a third of the Hall tensor's trace, and is negative for electrons. Our Hall coefficients missed their lab check, which was fixed beforehand for equal paths. In 15 nonmagnetic compounds at room temperature, two of them silicides and none an aluminide, the main method's differed from the measured ones by a median 59%, with one sign wrong, and 5 of 14 elements' signs were wrong too. For equal times the compounds' differed by 57%, with no sign wrong. With the phonons' own scattering they differed by 39%, with no sign wrong, in the 14 that gave a value. Most of the measurements are of films or were read off figures, and three doubtful ones were left out. Other studies of three of our worst misses, which we looked for only afterwards, differ from those used by up to tenfold and lie nearer to ours, so these figures may overstate our errors up to twofold."], "members": [{"member": "Sc5Ge3 (P6_3/mcm)", "note": "In HSE06 the program warned of a possible lower state, with a gap or unpaired spins, though true metals can get that warning too. None was searched for.", "r²SCAN": -3.65, "PBEsol": -8.72, "LAK": -3.27, "HSE06": 0.563, "r²SCAN with spin–orbit coupling": -4.23}, {"member": "Ti5Ge3 (P6_3/mcm)", "note": "In HSE06 the program warned of a possible lower state, with a gap or unpaired spins, though true metals can get that warning too. None was searched for. For a field along at least one axis, the Hall coefficient's sign depends on the scattering. In r²SCAN its bands' parts of the mean Hall coefficient for equal paths nearly cancel, so unequal scattering could change even its sign. In PBEsol and LAK the Hall tensor's terms change sharply with energy, which our row of energies may not resolve, so at 295 K it may be 10% off or more.", "r²SCAN": 3.91, "PBEsol": 3.65, "LAK": 3.71, "HSE06": 6.35, "r²SCAN with spin–orbit coupling": 3.96}, {"member": "Y5Ge3 (P6_3/mcm)", "note": "In HSE06 the program warned of a possible lower state, with a gap or unpaired spins, though true metals can get that warning too. None was searched for.", "r²SCAN": -21.2, "PBEsol": -25.3, "LAK": -15.6, "HSE06": -17.6, "r²SCAN with spin–orbit coupling": -20.5}, {"member": "Zr5Ge3 (P6_3/mcm)", "note": "In HSE06 the program warned of a possible lower state, with a gap or unpaired spins, though true metals can get that warning too. None was searched for.", "r²SCAN": 4.32, "PBEsol": 4.27, "LAK": 4.51, "HSE06": 6.12, "r²SCAN with spin–orbit coupling": 4.54}, {"member": "Nb5Ge3 (P6_3/mcm)", "note": "In HSE06 the program warned of a possible lower state, with a gap or unpaired spins, though true metals can get that warning too. None was searched for. The mean Hall coefficient's sign depends on the scattering: r²SCAN's for equal paths is the opposite of that for equal times, and so may be wrong.", "r²SCAN": -1.82, "PBEsol": 0.462, "LAK": -5.51, "HSE06": -7.62, "r²SCAN with spin–orbit coupling": -3.62}, {"member": "Lu5Ge3 (P6_3/mcm)", "note": "In HSE06 the program warned of a possible lower state, with a gap or unpaired spins, though true metals can get that warning too. None was searched for.", "r²SCAN": -18.9, "PBEsol": -22.5, "LAK": -17.4, "HSE06": -18.3, "r²SCAN with spin–orbit coupling": -22.3}, {"member": "Hf5Ge3 (P6_3/mcm)", "note": "In HSE06 the program warned of a possible lower state, with a gap or unpaired spins, though true metals can get that warning too. None was searched for. In r²SCAN its bands' parts of the mean Hall coefficient for equal paths nearly cancel, so unequal scattering could change even its sign. In PBEsol and LAK the Hall tensor's terms change sharply with energy, which our row of energies may not resolve, so at 295 K it may be 10% off or more.", "r²SCAN": 1.83, "PBEsol": 1.58, "LAK": 1.17, "HSE06": 3.28, "r²SCAN with spin–orbit coupling": 2.5}], "agreement": {"margin": 0.05, "all methods": {"on_each_member's_sign": {"agree": 5, "disagree": 2}, "on_each_pair's_order": {"agree": 18, "disagree": 3}}, "PBEsol against r²SCAN": {"on_each_member's_sign": {"agree": 6, "disagree": 1}, "on_each_pair's_order": {"agree": 21, "disagree": 0}, "mean_difference": -1.58, "mean_absolute_difference_as_percent_of_the_mean_size": 28.1, "mean_absolute_difference_in_changes_between_members_as_percent_of_their_mean_size": 26.2}, "LAK against r²SCAN": {"on_each_member's_sign": {"agree": 7, "disagree": 0}, "on_each_pair's_order": {"agree": 19, "disagree": 2}, "mean_difference": 0.446, "mean_absolute_difference_as_percent_of_the_mean_size": 22.0, "mean_absolute_difference_in_changes_between_members_as_percent_of_their_mean_size": 25.7}, "HSE06 against r²SCAN": {"on_each_member's_sign": {"agree": 6, "disagree": 1}, "on_each_pair's_order": {"agree": 18, "disagree": 3}, "mean_difference": 1.19, "mean_absolute_difference_as_percent_of_the_mean_size": 35.8, "mean_absolute_difference_in_changes_between_members_as_percent_of_their_mean_size": 29.0}, "r²SCAN with spin–orbit coupling against r²SCAN": {"on_each_member's_sign": {"agree": 7, "disagree": 0}, "on_each_pair's_order": {"agree": 20, "disagree": 1}, "mean_difference": -0.591, "mean_absolute_difference_as_percent_of_the_mean_size": 13.3, "mean_absolute_difference_in_changes_between_members_as_percent_of_their_mean_size": 14.1}}}, {"quantity": "the transverse magnetoresistance at 295 K, in 10 T and for a path of 10 nm, in %", "methods_and_checks": ["Plane-wave PAW DFT, on perfect crystals at zero pressure, some of which may really be disordered, or stable only at another pressure or temperature. The main method is r²SCAN. Every method takes the main one's 0 K lattice. The transport is semiclassical, and the scattering isn't calculated: all states are assumed to have equal paths. It's a mean over three axes at right angles, and has no lab check."], "members": [{"member": "Sc5Ge3 (P6_3/mcm)", "note": "In HSE06 the program warned of a possible lower state, with a gap or unpaired spins, though true metals can get that warning too. None was searched for.", "r²SCAN": 1.9, "PBEsol": 2.1, "LAK": 2.1, "HSE06": 1.8, "r²SCAN with spin–orbit coupling": 1.9}, {"member": "Ti5Ge3 (P6_3/mcm)", "note": "In HSE06 the program warned of a possible lower state, with a gap or unpaired spins, though true metals can get that warning too. None was searched for.", "r²SCAN": 1.3, "PBEsol": 1.3, "LAK": 1.2, "HSE06": 1.4, "r²SCAN with spin–orbit coupling": 1.4}, {"member": "Y5Ge3 (P6_3/mcm)", "note": "In HSE06 the program warned of a possible lower state, with a gap or unpaired spins, though true metals can get that warning too. None was searched for.", "r²SCAN": 2.0, "PBEsol": 1.9, "LAK": 2.0, "HSE06": 1.9, "r²SCAN with spin–orbit coupling": 2.0}, {"member": "Zr5Ge3 (P6_3/mcm)", "note": "In HSE06 the program warned of a possible lower state, with a gap or unpaired spins, though true metals can get that warning too. None was searched for.", "r²SCAN": 1.8, "PBEsol": 1.9, "LAK": 1.7, "HSE06": 1.6, "r²SCAN with spin–orbit coupling": 1.9}, {"member": "Nb5Ge3 (P6_3/mcm)", "note": "In HSE06 the program warned of a possible lower state, with a gap or unpaired spins, though true metals can get that warning too. None was searched for.", "r²SCAN": 4.9, "PBEsol": 5.3, "LAK": 4.8, "HSE06": 4.5, "r²SCAN with spin–orbit coupling": 4.1}, {"member": "Lu5Ge3 (P6_3/mcm)", "note": "In HSE06 the program warned of a possible lower state, with a gap or unpaired spins, though true metals can get that warning too. None was searched for.", "r²SCAN": 1.9, "PBEsol": 2.1, "LAK": 2.0, "HSE06": 1.9, "r²SCAN with spin–orbit coupling": 2.0}, {"member": "Hf5Ge3 (P6_3/mcm)", "note": "In HSE06 the program warned of a possible lower state, with a gap or unpaired spins, though true metals can get that warning too. None was searched for.", "r²SCAN": 2.2, "PBEsol": 2.3, "LAK": 2.2, "HSE06": 2.0, "r²SCAN with spin–orbit coupling": 1.9}], "agreement": {"margin": 0.01, "all methods": {"on_each_member's_sign": {"agree": 7, "disagree": 0}, "on_each_pair's_order": {"agree": 12, "disagree": 5, "too_close_to_tell": 4}}, "PBEsol against r²SCAN": {"on_each_member's_sign": {"agree": 7, "disagree": 0}, "on_each_pair's_order": {"agree": 17, "disagree": 2, "too_close_to_tell": 2}, "mean_difference": 0.129, "mean_absolute_difference_as_percent_of_the_mean_size": 6.9, "mean_absolute_difference_in_changes_between_members_as_percent_of_their_mean_size": 17.1}, "LAK against r²SCAN": {"on_each_member's_sign": {"agree": 7, "disagree": 0}, "on_each_pair's_order": {"agree": 18, "disagree": 1, "too_close_to_tell": 2}, "mean_difference": 0.0, "mean_absolute_difference_as_percent_of_the_mean_size": 3.8, "mean_absolute_difference_in_changes_between_members_as_percent_of_their_mean_size": 12.0}, "HSE06 against r²SCAN": {"on_each_member's_sign": {"agree": 7, "disagree": 0}, "on_each_pair's_order": {"agree": 19, "disagree": 0, "too_close_to_tell": 2}, "mean_difference": -0.129, "mean_absolute_difference_as_percent_of_the_mean_size": 6.9, "mean_absolute_difference_in_changes_between_members_as_percent_of_their_mean_size": 17.1}, "r²SCAN with spin–orbit coupling against r²SCAN": {"on_each_member's_sign": {"agree": 7, "disagree": 0}, "on_each_pair's_order": {"agree": 14, "disagree": 2, "too_close_to_tell": 5}, "mean_difference": -0.114, "mean_absolute_difference_as_percent_of_the_mean_size": 8.8, "mean_absolute_difference_in_changes_between_members_as_percent_of_their_mean_size": 30.8}}}]}